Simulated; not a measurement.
{"material": "amorphous Zr₀.₉P₀.₁O₂.₀₅ on Si", "family": "amorphous insulators on silicon, germanium and other cubic channels", "design": {"channel": "Si", "host": "Zr", "guest": "P", "share": 0.1, "nitrogen": 0}, "what": "one periodic stack of amorphous Zr₀.₉P₀.₁O₂.₀₅ and Si(001), with two interfaces", "formula": "Zr33O92P4Si88", "method": "A stack is periodic, with two abrupt interfaces on Si(001), and has no native oxide, interlayer, hydrogen or fixed charge. The insulator has just enough extra anions to take the electrons of the faces' cut bonds. The insulator was melted and quenched between the faces by the learned potential PET-MAD, with every mass set to 25 u, under restraints that keep the channel whole, its back bonds free of anions, the anions apart and the film unpolarised. Then r²SCAN relaxed it for up to about eight steps at one k-point, with the channel's inner planes held, and lined up the two sides by the potentials at their atoms. The insulator's edges are medians over 6 cells of the glass alone, which PET-MAD quenched and r²SCAN relaxed. They are from PBE0 with 1/ε∞ of exact exchange, in one snapshot of PET-MAD's zero-point and 300 K vibrations. The channel's edges are HSE06's at r²SCAN's lattice, with the valence edge raised as spin–orbit coupling raises r²SCAN's. The code is our DFT code, but for the channel's lattice and spin–orbit shift and the glass's ε∞, which are VASP's.", "check_against_measurements": {"summary": "This method failed its check, against internal photoemission from one group on 12 channels and photoemission from seven groups on silicon. Between channels, a change in the insulator's conduction edge over the channel's valence edge was 0.68 eV off (root mean square), where 0.5 was allowed and predicting no change gives 0.70. A change of insulator was 0.69 eV off for electrons, against 0.64, and 0.87 for holes, against 0.92. Without silica, both were about twice as far off as predicting no change. Against internal photoemission, the conduction edges of insulators other than silica lay 0.5 eV too low on silicon, on average, and 0.5 eV too high on germanium. Barriers for holes were 0.7 eV too high on average, and Al₂O₃'s and HfO₂'s on silicon 0.9 to 2.3 eV too high. Nine of the alloy channels weren't compared, SiGe among them. The channel's gap, which the barrier for electrons subtracts, is unchecked, as are the density, the permittivity and the bonds.", "properties": {}}, "caveats": ["The potential feels no long-range field, and it sets where the ions near the interface end up, and so the interface's dipole. Melting eight pairs again in r²SCAN moved their mean barriers by up to 0.7 eV, and the standard errors leave that out.", "A stack has a gap if r²SCAN gives it over 0.3 eV at its one k-point. The others are averaged in, and the mean is unsound if they are the majority.", "By our own rule, a cell is partly crystallised if its cations' strongest Bragg peak is over half a perfect crystal's. Glassy ones have 0.15 to 0.4 of it, and some lie between.", "The hybrid's gaps of these glasses can miss those of real films by about 2 eV either way. Silica's is 9.9 eV against a measured 8.9 (Afanas'ev and Stesmans, 2000)."], "why_null": "On silicon, melts by this potential put the conduction edges of Al₂O₃, AlN and ZrO₂ 0.9 to 1.7 eV below those from internal photoemission, so such melts' barriers are left null where the cations are mostly Al or mostly Zr.", "against_photoemission": "This very pair wasn't compared. In the check's ZrO₂ on Si, the insulator's conduction edge over the channel's valence edge is 0.57 eV below the median of 3 series of measurements (whose values span 1.0 eV), and the barrier for holes is 0.30 eV above the median of 3 series of measurements (whose values span 0.6 eV). This design may miss by another amount.", "this_stack": {"electron_barrier_ev": null, "hole_barrier_ev": null, "r2scan_gap_at_one_k_point_ev": 0.69}, "mean_of_all_stacks": {"electron_barrier_ev": null, "hole_barrier_ev": null, "percent_with_a_gap": 90.0}, "partly_crystallised": false, "strongest_bragg_peak_of_the_cations": 0.312, "mean_atom_of_the_channel_faces": {"bonds_to_insulator_anions": 1.938, "bonds_to_insulator_cations": 0.0, "bonds_along_the_face": 0.0, "share_with_under_four_bonds": 0.062}, "largest_force_left_ev_angstrom": 0.218, "quench_ps": 13.8, "structure_from_learned_potential": {"lattice_angstrom": [[10.88, 0.0, 0.0], [0.0, 10.88, 0.0], [0.0, 0.0, 32.851]], "sites_fractional": [["Si", 0.019, 0.0271, 0.4152], ["Si", 0.2292, 0.2315, 0.4158], ["Si", 0.9368, 0.4434, 0.421], ["Si", 0.3116, 0.8157, 0.4049], ["Si", 0.5202, 0.0214, 0.4049], ["Si", 0.7308, 0.2326, 0.4056], ["Si", 0.5175, 0.5227, 0.4191], ["Si", 0.7286, 0.7274, 0.4161], ["Si", 0.1111, 0.3739, 0.378], ["Si", 0.3724, 0.1355, 0.371], ["Si", 0.127, 0.881, 0.3753], ["Si", 0.3789, 0.6301, 0.3756], ["Si", 0.6126, 0.3792, 0.3725], ["Si", 0.8764, 0.1192, 0.3701], ["Si", 0.6346, 0.8727, 0.3714], ["Si", 0.8693, 0.6118, 0.3767], ["Si", 0.0009, 0.2513, 0.3311], ["Si", 0.2515, 0.0015, 0.331], ["Si", 1.0, 0.7438, 0.3351], ["Si", 0.2433, 0.5014, 0.3353], ["Si", 0.4973, 0.2542, 0.3297], ["Si", 0.7529, 0.9969, 0.3294], ["Si", 0.5014, 0.7519, 0.3312], ["Si", 0.7468, 0.4988, 0.3314], ["Si", 0.125, 0.125, 0.2898], ["Si", 0.375, 0.375, 0.2898], ["Si", 0.125, 0.625, 0.2898], ["Si", 0.375, 0.875, 0.2898], ["Si", 0.625, 0.125, 0.2898], ["Si", 0.875, 0.375, 0.2898], ["Si", 0.625, 0.625, 0.2898], ["Si", 0.875, 0.875, 0.2898], ["Si", 0.0, 0.0, 0.2484], ["Si", 0.25, 0.25, 0.2484], ["Si", 0.0, 0.5, 0.2484], ["Si", 0.25, 0.75, 0.2484], ["Si", 0.5, 0.0, 0.2484], ["Si", 0.75, 0.25, 0.2484], ["Si", 0.5, 0.5, 0.2484], ["Si", 0.75, 0.75, 0.2484], ["Si", 0.125, 0.375, 0.207], ["Si", 0.375, 0.125, 0.207], ["Si", 0.125, 0.875, 0.207], ["Si", 0.375, 0.625, 0.207], ["Si", 0.625, 0.375, 0.207], ["Si", 0.875, 0.125, 0.207], ["Si", 0.625, 0.875, 0.207], ["Si", 0.875, 0.625, 0.207], ["Si", 0.0, 0.25, 0.1656], ["Si", 0.25, 0.0, 0.1656], ["Si", 0.0, 0.75, 0.1656], ["Si", 0.25, 0.5, 0.1656], ["Si", 0.5, 0.25, 0.1656], ["Si", 0.75, 0.0, 0.1656], ["Si", 0.5, 0.75, 0.1656], ["Si", 0.75, 0.5, 0.1656], ["Si", 0.125, 0.125, 0.1242], ["Si", 0.375, 0.375, 0.1242], ["Si", 0.125, 0.625, 0.1242], ["Si", 0.375, 0.875, 0.1242], ["Si", 0.625, 0.125, 0.1242], ["Si", 0.875, 0.375, 0.1242], ["Si", 0.625, 0.625, 0.1242], ["Si", 0.875, 0.875, 0.1242], ["Si", 0.0066, 0.9968, 0.0823], ["Si", 0.2526, 0.2507, 0.0797], ["Si", 0.0042, 0.4983, 0.0832], ["Si", 0.2536, 0.7489, 0.0821], ["Si", 0.5009, 0.0014, 0.0818], ["Si", 0.7536, 0.2451, 0.0841], ["Si", 0.4987, 0.5011, 0.0814], ["Si", 0.7525, 0.7471, 0.0824], ["Si", 0.1293, 0.3824, 0.0385], ["Si", 0.3822, 0.1282, 0.0373], ["Si", 0.1339, 0.876, 0.0399], ["Si", 0.3795, 0.6297, 0.0379], ["Si", 0.6274, 0.3693, 0.0441], ["Si", 0.8875, 0.1283, 0.0424], ["Si", 0.6295, 0.8731, 0.0413], ["Si", 0.8832, 0.625, 0.042], ["Si", 0.984, 0.2749, 0.9986], ["Si", 0.2779, 0.9815, 0.997], ["Si", 0.018, 0.7388, 0.9991], ["Si", 0.2277, 0.5346, 0.9963], ["Si", 0.5345, 0.2345, 0.9964], ["Si", 0.7466, 0.0157, 0.0044], ["Si", 0.4893, 0.7754, 0.9965], ["Si", 0.7741, 0.4728, 0.0066], ["O", 0.0354, 0.2214, 0.9567], ["O", 0.8618, 0.6979, 0.5373], ["O", 0.783, 0.6973, 0.903], ["O", 0.2991, 0.1983, 0.8083], ["O", 0.4326, 0.1418, 0.6273], ["Zr", 0.2607, 0.9391, 0.7416], ["O", 0.73, 0.9803, 0.8842], ["O", 0.8124, 0.4888, 0.6273], ["O", 0.1413, 0.1229, 0.6482], ["Zr", 0.4389, 0.4066, 0.6767], ["O", 0.46, 0.4733, 0.4607], ["O", 0.7778, 0.9899, 0.9563], ["O", 0.8884, 0.9664, 0.5443], ["Zr", 0.7454, 0.2345, 0.6932], ["O", 0.8948, 0.1573, 0.586], ["O", 0.4065, 0.5006, 0.6143], ["Zr", 0.2734, 0.195, 0.6034], ["O", 0.3817, 0.8765, 0.9831], ["O", 0.1112, 0.0614, 0.8191], ["O", 0.1134, 0.3035, 0.5817], ["O", 0.9063, 0.1605, 0.7228], ["O", 0.1771, 0.4581, 0.5146], ["O", 0.5066, 0.0089, 0.9126], ["Zr", 0.8714, 0.8764, 0.9105], ["O", 0.5692, 0.8033, 0.844], ["Zr", 0.1239, 0.5635, 0.677], ["O", 0.2809, 0.339, 0.6455], ["Zr", 0.4797, 0.8363, 0.9025], ["O", 0.6952, 0.5234, 0.9685], ["O", 0.3069, 0.552, 0.6936], ["O", 0.9739, 0.4959, 0.4641], ["O", 0.814, 0.3874, 0.7986], ["O", 0.1271, 0.1257, 0.4259], ["Zr", 0.1692, 0.3637, 0.8252], ["O", 0.5901, 0.5741, 0.57], ["O", 0.4215, 0.0348, 0.7392], ["O", 0.253, 0.4782, 0.863], ["O", 0.0665, 0.4772, 0.6288], ["O", 0.5994, 0.0591, 0.8034], ["Zr", 0.4701, 0.0645, 0.6789], ["O", 0.2004, 0.7348, 0.6506], ["O", 0.6324, 0.3793, 0.6691], ["O", 0.7783, 0.7887, 0.4571], ["O", 0.6223, 0.6267, 0.4281], ["O", 0.7906, 0.7827, 0.7029], ["Zr", 0.7509, 0.9777, 0.8236], ["O", 0.4344, 0.722, 0.6023], ["Zr", 0.8839, 0.3008, 0.8502], ["Zr", 0.3464, 0.5829, 0.7573], ["Zr", 0.7139, 0.5566, 0.6743], ["O", 0.8617, 0.1279, 0.8207], ["O", 0.6658, 0.074, 0.6798], ["Zr", 0.3873, 0.7377, 0.6677], ["O", 0.4294, 0.65, 0.8088], ["O", 0.3342, 0.7595, 0.7323], ["Zr", 0.1629, 0.9371, 0.6317], ["O", 0.3098, 0.9653, 0.8047], ["Zr", 0.9874, 0.0813, 0.7734], ["O", 0.2202, 0.0398, 0.9567], ["Zr", 0.5006, 0.1801, 0.7742], ["Zr", 0.9641, 0.4639, 0.7641], ["Zr", 0.9238, 0.7793, 0.747], ["Zr", 0.0207, 0.5809, 0.5183], ["O", 0.2443, 0.0075, 0.5876], ["O", 0.655, 0.606, 0.8106], ["O", 0.0694, 0.4035, 0.7109], ["P", 0.4549, 0.5964, 0.5826], ["O", 0.0101, 0.4715, 0.8291], ["Zr", 0.2214, 0.605, 0.9032], ["O", 0.9822, 0.9509, 0.6141], ["Zr", 0.7094, 0.8737, 0.6569], ["Zr", 0.3372, 0.3959, 0.5012], ["Zr", 0.9091, 0.6335, 0.8525], ["O", 0.2782, 0.5006, 0.9516], ["Zr", 0.1185, 0.121, 0.9129], ["O", 0.7575, 0.2329, 0.8905], ["O", 0.0036, 0.9959, 0.9008], ["O", 0.5365, 0.6108, 0.6745], ["O", 0.8316, 0.3323, 0.4275], ["O", 0.1481, 0.1048, 0.7335], ["O", 0.5326, 0.6043, 0.8761], ["O", 0.5469, 0.7415, 0.9514], ["O", 0.0494, 0.7421, 0.4895], ["O", 0.4104, 0.912, 0.4252], ["O", 0.3735, 0.5658, 0.5455], ["O", 0.0091, 0.6343, 0.7164], ["P", 0.5476, 0.6659, 0.8334], ["O", 0.4868, 0.4764, 0.7399], ["O", 0.6601, 0.256, 0.7471], ["O", 0.2684, 0.0789, 0.8729], ["O", 0.5303, 0.8726, 0.6664], ["O", 0.8117, 0.4754, 0.8766], ["O", 0.1229, 0.6397, 0.9819], ["O", 0.2041, 0.489, 0.7768], ["O", 0.9141, 0.6443, 0.7885], ["O", 0.0644, 0.2648, 0.8702], ["O", 0.903, 0.2753, 0.6584], ["O", 0.9588, 0.9774, 0.4558], ["Zr", 0.6852, 0.5541, 0.9109], ["O", 0.2907, 0.2766, 0.4576], ["Zr", 0.9433, 0.3443, 0.6015], ["O", 0.076, 0.8844, 0.7479], ["Zr", 0.7737, 0.598, 0.5783], ["O", 0.3193, 0.7588, 0.8973], ["O", 0.8736, 0.8249, 0.8473], ["O", 0.9494, 0.8018, 0.9617], ["O", 0.1204, 0.6126, 0.568], ["O", 0.7881, 0.4842, 0.7266], ["Zr", 0.908, 0.8459, 0.4963], ["P", 0.2499, 0.0735, 0.827], ["P", 0.8831, 0.0175, 0.5876], ["O", 0.8927, 0.4626, 0.5546], ["O", 0.7609, 0.9782, 0.6079], ["O", 0.8739, 0.3739, 0.9881], ["O", 0.3039, 0.9388, 0.6769], ["O", 0.5286, 0.3336, 0.8075], ["O", 0.6248, 0.1249, 0.4241], ["O", 0.6409, 0.1216, 0.9922], ["Zr", 0.6538, 0.1181, 0.9233], ["O", 0.0312, 0.2865, 0.7837], ["O", 0.3401, 0.3115, 0.5555], ["O", 0.449, 0.2418, 0.7064], ["O", 0.7354, 0.7124, 0.6272], ["Zr", 0.064, 0.2248, 0.6938], ["Zr", 0.6467, 0.4287, 0.7764], ["Zr", 0.2159, 0.4671, 0.5828], ["O", 0.8509, 0.94, 0.7713], ["O", 0.5356, 0.262, 0.9481], ["O", 0.0525, 0.657, 0.8874]]}, "structure_after_r2scan": {"lattice_angstrom": [[10.88, 0.0, 0.0], [0.0, 10.88, 0.0], [0.0, 0.0, 32.851]], "sites_fractional": [["Si", 0.0165, 0.024, 0.4135], ["Si", 0.225, 0.2258, 0.4147], ["Si", 0.9339, 0.4388, 0.4194], ["Si", 0.3122, 0.8169, 0.4042], ["Si", 0.5198, 0.0206, 0.4046], ["Si", 0.7289, 0.2305, 0.4053], ["Si", 0.513, 0.5184, 0.4187], ["Si", 0.7221, 0.7219, 0.4153], ["Si", 0.1091, 0.3711, 0.3781], ["Si", 0.371, 0.1337, 0.3708], ["Si", 0.1258, 0.879, 0.3745], ["Si", 0.377, 0.6284, 0.3757], ["Si", 0.6101, 0.3772, 0.3726], ["Si", 0.8739, 0.1177, 0.3695], ["Si", 0.6326, 0.8704, 0.3714], ["Si", 0.8661, 0.6087, 0.377], ["Si", 0.9993, 0.2496, 0.3309], ["Si", 0.2513, 0.0002, 0.3306], ["Si", 0.9977, 0.741, 0.3348], ["Si", 0.2415, 0.4996, 0.3351], ["Si", 0.4963, 0.2527, 0.3296], ["Si", 0.751, 0.995, 0.3292], ["Si", 0.4999, 0.7509, 0.3309], ["Si", 0.7445, 0.4967, 0.3313], ["Si", 0.125, 0.125, 0.2898], ["Si", 0.375, 0.375, 0.2898], ["Si", 0.125, 0.625, 0.2898], ["Si", 0.375, 0.875, 0.2898], ["Si", 0.625, 0.125, 0.2898], ["Si", 0.875, 0.375, 0.2898], ["Si", 0.625, 0.625, 0.2898], ["Si", 0.875, 0.875, 0.2898], ["Si", 0.0, 0.0, 0.2484], ["Si", 0.25, 0.25, 0.2484], ["Si", 0.0, 0.5, 0.2484], ["Si", 0.25, 0.75, 0.2484], ["Si", 0.5, 0.0, 0.2484], ["Si", 0.75, 0.25, 0.2484], ["Si", 0.5, 0.5, 0.2484], ["Si", 0.75, 0.75, 0.2484], ["Si", 0.125, 0.375, 0.207], ["Si", 0.375, 0.125, 0.207], ["Si", 0.125, 0.875, 0.207], ["Si", 0.375, 0.625, 0.207], ["Si", 0.625, 0.375, 0.207], ["Si", 0.875, 0.125, 0.207], ["Si", 0.625, 0.875, 0.207], ["Si", 0.875, 0.625, 0.207], ["Si", 0.0, 0.25, 0.1656], ["Si", 0.25, 0.0, 0.1656], ["Si", 0.0, 0.75, 0.1656], ["Si", 0.25, 0.5, 0.1656], ["Si", 0.5, 0.25, 0.1656], ["Si", 0.75, 0.0, 0.1656], ["Si", 0.5, 0.75, 0.1656], ["Si", 0.75, 0.5, 0.1656], ["Si", 0.125, 0.125, 0.1242], ["Si", 0.375, 0.375, 0.1242], ["Si", 0.125, 0.625, 0.1242], ["Si", 0.375, 0.875, 0.1242], ["Si", 0.625, 0.125, 0.1242], ["Si", 0.875, 0.375, 0.1242], ["Si", 0.625, 0.625, 0.1242], ["Si", 0.875, 0.875, 0.1242], ["Si", 0.0055, 0.9981, 0.0826], ["Si", 0.2514, 0.2514, 0.0803], ["Si", 0.003, 0.4992, 0.0838], ["Si", 0.252, 0.7508, 0.0824], ["Si", 0.4997, 0.0017, 0.0818], ["Si", 0.7521, 0.2457, 0.0844], ["Si", 0.4974, 0.502, 0.0819], ["Si", 0.7507, 0.7483, 0.0829], ["Si", 0.1265, 0.3825, 0.0392], ["Si", 0.3792, 0.1289, 0.0375], ["Si", 0.1326, 0.8787, 0.0401], ["Si", 0.3762, 0.6297, 0.0384], ["Si", 0.6249, 0.3704, 0.0446], ["Si", 0.8853, 0.1282, 0.0427], ["Si", 0.6267, 0.8717, 0.041], ["Si", 0.8806, 0.6256, 0.0433], ["Si", 0.9799, 0.2768, 0.0], ["Si", 0.2752, 0.9838, 0.9967], ["Si", 0.013, 0.742, 0.0017], ["Si", 0.2224, 0.5362, 0.998], ["Si", 0.5315, 0.2349, 0.9979], ["Si", 0.7426, 0.0168, 0.0055], ["Si", 0.4837, 0.7747, 0.997], ["Si", 0.7723, 0.4745, 0.0082], ["O", 0.0321, 0.2241, 0.9579], ["O", 0.8557, 0.6943, 0.5368], ["O", 0.761, 0.7138, 0.9029], ["O", 0.2611, 0.2478, 0.8154], ["O", 0.4301, 0.1643, 0.6294], ["Zr", 0.265, 0.9542, 0.7391], ["O", 0.7338, 0.9911, 0.8841], ["O", 0.8028, 0.4681, 0.6246], ["O", 0.1324, 0.1078, 0.6448], ["Zr", 0.4234, 0.3828, 0.681], ["O", 0.4541, 0.4668, 0.4602], ["O", 0.7727, 0.991, 0.9572], ["O", 0.8867, 0.969, 0.5396], ["Zr", 0.7567, 0.2234, 0.6918], ["O", 0.8892, 0.1513, 0.5851], ["O", 0.3924, 0.4687, 0.6162], ["Zr", 0.2684, 0.1851, 0.6028], ["O", 0.3801, 0.8791, 0.9825], ["O", 0.1306, 0.0511, 0.8114], ["O", 0.1131, 0.2983, 0.5841], ["O", 0.9153, 0.1677, 0.7214], ["O", 0.1722, 0.4516, 0.5142], ["O", 0.5044, 0.0092, 0.9128], ["Zr", 0.8683, 0.8787, 0.9129], ["O", 0.5366, 0.7841, 0.8477], ["Zr", 0.1121, 0.5648, 0.6765], ["O", 0.253, 0.3104, 0.6609], ["Zr", 0.4639, 0.8392, 0.9043], ["O", 0.6923, 0.5316, 0.9714], ["O", 0.2953, 0.5464, 0.693], ["O", 0.9693, 0.4909, 0.4631], ["O", 0.7998, 0.397, 0.8002], ["O", 0.1224, 0.1223, 0.4265], ["Zr", 0.151, 0.3976, 0.8289], ["O", 0.5876, 0.5456, 0.5771], ["O", 0.4501, 0.9991, 0.7336], ["O", 0.2288, 0.5086, 0.8679], ["O", 0.0645, 0.4794, 0.6267], ["O", 0.6258, 0.0225, 0.7966], ["Zr", 0.4756, 0.0547, 0.6749], ["O", 0.1991, 0.7372, 0.6507], ["O", 0.6203, 0.3634, 0.67], ["O", 0.768, 0.7852, 0.4567], ["O", 0.6182, 0.6209, 0.4291], ["O", 0.8161, 0.8345, 0.7012], ["Zr", 0.7795, 0.9844, 0.8249], ["O", 0.4262, 0.6921, 0.6051], ["Zr", 0.8707, 0.319, 0.854], ["Zr", 0.332, 0.5839, 0.7559], ["Zr", 0.6998, 0.5332, 0.6724], ["O", 0.866, 0.1485, 0.8226], ["O", 0.6705, 0.0688, 0.675], ["Zr", 0.3874, 0.7324, 0.6695], ["O", 0.401, 0.6309, 0.8119], ["O", 0.3468, 0.7568, 0.7313], ["Zr", 0.1612, 0.9269, 0.6297], ["O", 0.3502, 0.0454, 0.7995], ["Zr", 0.9927, 0.1254, 0.7752], ["O", 0.2169, 0.0421, 0.9563], ["Zr", 0.5188, 0.142, 0.771], ["Zr", 0.9484, 0.4806, 0.7623], ["Zr", 0.9403, 0.7951, 0.745], ["Zr", 0.0141, 0.5789, 0.5155], ["O", 0.2562, 0.0016, 0.588], ["O", 0.6259, 0.5923, 0.8108], ["O", 0.0585, 0.411, 0.7111], ["P", 0.4505, 0.5666, 0.5865], ["O", 0.9862, 0.4869, 0.8321], ["Zr", 0.1931, 0.6251, 0.9104], ["O", 0.9829, 0.9428, 0.6083], ["Zr", 0.7143, 0.8706, 0.6542], ["Zr", 0.3337, 0.3836, 0.5005], ["Zr", 0.8894, 0.6425, 0.8529], ["O", 0.2691, 0.5049, 0.9526], ["Zr", 0.1136, 0.1281, 0.9133], ["O", 0.7516, 0.2417, 0.8933], ["O", 0.0003, 0.0003, 0.9013], ["O", 0.5303, 0.6025, 0.6773], ["O", 0.8287, 0.3279, 0.4281], ["O", 0.1552, 0.1136, 0.7313], ["O", 0.5119, 0.5804, 0.8778], ["O", 0.5364, 0.7355, 0.9512], ["O", 0.0421, 0.7375, 0.4866], ["O", 0.4093, 0.9124, 0.4253], ["O", 0.3752, 0.5434, 0.5474], ["O", 0.9847, 0.6332, 0.7131], ["P", 0.5201, 0.6467, 0.8359], ["O", 0.4637, 0.4573, 0.7416], ["O", 0.6704, 0.2428, 0.7451], ["O", 0.2625, 0.0935, 0.8717], ["O", 0.5308, 0.8655, 0.6616], ["O", 0.7928, 0.4885, 0.8798], ["O", 0.1174, 0.6435, 0.9822], ["O", 0.1766, 0.515, 0.7773], ["O", 0.9063, 0.6593, 0.7873], ["O", 0.0514, 0.2772, 0.8715], ["O", 0.9129, 0.2736, 0.6567], ["O", 0.9535, 0.9708, 0.4534], ["Zr", 0.6672, 0.5685, 0.9146], ["O", 0.2868, 0.2678, 0.457], ["Zr", 0.9379, 0.337, 0.5996], ["O", 0.1107, 0.8549, 0.7391], ["Zr", 0.7714, 0.591, 0.5785], ["O", 0.2979, 0.7715, 0.9022], ["O", 0.8715, 0.8315, 0.8483], ["O", 0.9413, 0.8073, 0.9652], ["O", 0.1179, 0.6164, 0.5648], ["O", 0.7751, 0.4793, 0.7262], ["Zr", 0.9008, 0.842, 0.4935], ["P", 0.2515, 0.1107, 0.8259], ["P", 0.8815, 0.011, 0.5837], ["O", 0.8942, 0.4617, 0.5537], ["O", 0.76, 0.9658, 0.603], ["O", 0.8708, 0.3761, 0.9888], ["O", 0.3014, 0.9452, 0.6761], ["O", 0.5321, 0.2954, 0.8061], ["O", 0.6234, 0.1235, 0.4244], ["O", 0.6388, 0.1236, 0.9932], ["Zr", 0.6496, 0.1213, 0.9241], ["O", 0.0221, 0.3091, 0.7846], ["O", 0.3318, 0.2947, 0.5538], ["O", 0.4493, 0.2183, 0.7103], ["O", 0.7401, 0.6961, 0.6306], ["Zr", 0.0858, 0.2348, 0.6882], ["Zr", 0.6325, 0.4107, 0.776], ["Zr", 0.2046, 0.4681, 0.5787], ["O", 0.8971, 0.9566, 0.7753], ["O", 0.5295, 0.2617, 0.9495], ["O", 0.0224, 0.6743, 0.8921]]}, "definitions": "The barrier for holes is the channel's valence edge less the insulator's, and that for electrons is the insulator's conduction edge less the channel's. By our own rule, the glass's valence edge passes over one filled level for every 20 anions, which in oxides usually puts it 0.2 to 0.7 eV under the highest, and with nitrogen can put it further. Its conduction edge passes over up to as many empty levels that are spread over fewer than ten atoms.", "run_times": ["r²SCAN and HSE06 on the channel's crystal in our DFT code (8 atoms): 26 s on 16 vCPUs (Intel Xeon).", "melt, quench and vibrations of the glass with PET-MAD, 6 runs (107 atoms): 3,050 to 3,135 s each on 4 vCPUs (AMD EPYC).", "r²SCAN relaxation of the glass in our DFT code, 6 runs (107 atoms): 244 to 1,217 s each on 16 vCPUs (AMD EPYC, Intel Xeon).", "levels of the glass in our DFT code, once with HSE06 and twice with dielectric-dependent PBE0, 6 runs (107 atoms): 232 to 484 s each on 16 vCPUs (AMD EPYC, Intel Xeon).", "melt and quench of the insulator on the channel with PET-MAD, 10 runs (217 atoms): 578 to 1,418 s each on 16 vCPUs (AMD EPYC, Intel Xeon).", "r²SCAN relaxation of the stack in our DFT code, 10 runs (217 atoms): 130 to 360 s each on 16 vCPUs (AMD EPYC, Intel Xeon)."]}